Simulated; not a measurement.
{"material": "amorphous B₃₅Si₃₃Al₃₂ oxynitride with 38% N", "family": "silicate glasses and oxynitrides", "design": {"base": "Si", "second": "Al", "second_percent": 32, "third": "B", "third_percent": 35, "fourth": null, "fourth_percent": 0, "nitrogen": 38}, "nominal_atomic_percent": {"Al": 13.34, "B": 14.59, "N": 22.16, "O": 36.16, "Si": 13.75}, "method": "One cell of this glass, which learned potentials quenched from the melt and DFT then relaxed. One cell's values scatter about the glass's. Springs kept the hot anions from pairing. So fast a quench leaves more disorder than a real glass has, and the composition may really crystallise or unmix. VASP then calculated the cells in r²SCAN+rVV10 at one k-point, without spin. A cell counts as relaxed if no force is over 0.15 eV/Å. A learned potential proposes how the ions follow a strain or a field, and directions in which it slides are pinned. That can leave one cell's modulus a fifth too high. The moduli are Voigt's averages, an upper bound. Neighbours are counted within 1.32 times the cation's usual distance to its three nearest anions, and their means are over the cations. The mean bond length averages each kind of bond's median. The formation energy is from the elements' crystals and molecules, whose runs had their own cutoff and k-meshes, with no correction. The electrons' responses are plain r²SCAN's. The spectrum is of independent electrons on a finer mesh, with the empty bands raised by HSE06's shift. Tauc's line is fitted where α is 30,000 to 200,000 per cm, and no gap is given where it ends well below the cells' lowest transitions. The index is at 633 nm, from ε∞ in a finite field, with that spectrum's dispersion.", "check_against_measurements": {"summary": "Against measurements on dense films and bulk glasses of oxides and oxynitrides, this method's mean error, and its root-mean-square error in a change, were: density 1% low and 5% (45 cases); Young's modulus 18% low and 21% (29 cases); index 1% high and 3% (34 cases); dielectric constant κ 3% low and 37% (76 cases); Tauc gap 13% low and 23% (31 cases, and 1 with no value). Over amorphous materials of all sorts, they were 1% high and 2% for 50 bond lengths, and 1% high and 13% for 53 coordination numbers. No formation energy or thermal conductivity was compared.", "properties": {"density": {"bar": "met", "least_change_taken_as_resolved": "12%"}, "Young's modulus": {"bar": "missed, with an error in a change of 21% (23% among films), against a bar of 11% and 64% for predicting no change", "least_change_taken_as_resolved": "26%"}, "refractive index": {"bar": "missed, with an error in a change of 4.1% among films, against a bar of 3.5% and 19% for predicting no change", "least_change_taken_as_resolved": "7%"}, "dielectric constant κ": {"bar": "missed, with an error in a change of 37% (45% among films), against a bar of 15% and 90% for predicting no change", "least_change_taken_as_resolved": "57%"}, "Tauc gap": {"bar": "missed, with an error in a change of 23%, against a bar of 9% and 39% for predicting no change", "least_change_taken_as_resolved": "26%"}, "mean bond length": {"bar": "missed, with an error in a change of 2.7% among films, against a bar of 2% and 22% for predicting no change", "least_change_taken_as_resolved": "4%"}, "mean coordination number": {"bar": "missed, with an error in a change of 13% (15% among films), against a bar of 10% and 69% for predicting no change", "least_change_taken_as_resolved": "17%"}}}, "caution": "Some of these results are doubtful; see the notes after them.", "atoms_in_the_cell": {"Al": 14, "B": 15, "N": 23, "O": 37, "Si": 14}, "density_g_per_cm3": 2.474, "youngs_modulus_gpa": 114.489, "mean_coordination": 3.698, "mean_bond_length_angstrom": 1.658, "formation_energy_ev_per_atom": -2.115, "static_dielectric_constant": 5.658, "refractive_index": 1.685, "tauc_gap_ev": 5.355, "bulk_modulus_gpa": 73.498, "shear_modulus_gpa": 46.151, "electronic_dielectric_constant": 2.786, "hse06_gap_between_levels_at_gamma_ev": 5.033, "failures": [], "structure_from_the_learned_potential": {"cubic_cell_side_angstrom": 10.753, "positions_angstrom": {"Al": [[4.404, 8.549, 5.144], [9.016, 3.444, 8.389], [6.653, 6.424, 9.326], [10.233, 0.369, 4.559], [3.617, 7.442, 10.173], [2.167, 1.92, 4.847], [0.808, 9.434, 10.638], [3.718, 8.207, 2.14], [5.975, 0.341, 9.824], [9.264, 6.571, 5.248], [1.374, 6.472, 1.519], [4.177, 0.022, 1.51], [0.875, 8.913, 5.968], [3.685, 4.417, 5.42]], "B": [[10.722, 8.007, 3.54], [9.914, 7.747, 0.317], [0.859, 2.768, 7.331], [4.949, 4.885, 7.287], [0.371, 6.687, 7.074], [7.075, 4.44, 8.246], [3.113, 10.348, 9.71], [10.187, 10.319, 7.483], [4.662, 10.513, 7.592], [8.544, 1.621, 10.461], [8.486, 10.302, 6.747], [5.852, 8.6, 0.1], [6.839, 4.348, 3.105], [6.142, 6.367, 5.797], [1.464, 1.593, 9.615]], "N": [[3.403, 10.398, 8.237], [8.863, 10.023, 8.11], [7.54, 6.119, 5.643], [2.267, 5.415, 4.827], [1.472, 1.75, 8.187], [5.447, 7.397, 10.313], [1.137, 5.631, 7.34], [5.614, 9.539, 4.026], [7.397, 3.666, 4.284], [0.3, 9.407, 4.112], [9.441, 7.363, 3.56], [5.204, 9.162, 1.381], [9.703, 8.941, 10.348], [5.848, 5.141, 8.349], [1.213, 7.354, 3.128], [9.702, 0.187, 6.266], [3.59, 4.511, 7.27], [7.61, 3.613, 7.181], [5.467, 4.948, 5.846], [10.419, 7.568, 6.373], [0.795, 9.853, 7.574], [7.112, 1.342, 10.703], [1.337, 3.088, 5.965]], "O": [[3.041, 6.833, 8.702], [1.045, 4.82, 1.229], [7.877, 7.524, 8.834], [9.012, 6.896, 0.921], [7.618, 10.188, 2.159], [1.764, 0.255, 10.023], [5.784, 0.262, 8.125], [6.999, 7.665, 2.526], [4.429, 1.479, 2.325], [2.762, 9.056, 10.322], [7.451, 9.785, 6.049], [10.598, 3.52, 7.774], [9.149, 2.058, 9.381], [3.051, 6.977, 1.081], [7.624, 5.28, 2.479], [4.235, 0.262, 10.48], [0.629, 10.091, 1.503], [7.993, 4.743, 9.262], [2.932, 9.859, 2.551], [1.13, 0.977, 3.661], [6.825, 9.452, 10.217], [3.877, 7.406, 3.7], [6.524, 1.244, 5.067], [2.429, 4.599, 9.755], [2.405, 0.534, 5.877], [3.283, 3.593, 1.411], [0.543, 7.542, 0.408], [9.025, 1.387, 3.957], [4.8, 10.114, 6.232], [3.526, 3.0, 4.164], [1.365, 2.465, 10.647], [5.39, 7.446, 6.013], [5.522, 4.076, 2.694], [9.215, 1.32, 0.919], [10.22, 5.081, 5.206], [7.024, 1.888, 2.545], [2.515, 8.225, 5.48]], "Si": [[1.313, 10.228, 2.904], [7.734, 0.92, 1.488], [4.247, 3.047, 2.592], [7.564, 2.015, 4.062], [2.026, 0.278, 7.44], [8.338, 6.76, 2.407], [8.372, 8.954, 9.326], [6.187, 10.447, 5.312], [0.931, 4.74, 5.732], [2.02, 3.87, 0.389], [2.569, 5.356, 8.317], [7.189, 4.422, 5.77], [2.367, 6.984, 4.313], [6.454, 9.162, 2.63]]}}, "structure_relaxed_by_dft": {"cubic_cell_side_angstrom": 10.743, "positions_angstrom": {"Al": [[4.4, 8.538, 5.138], [9.005, 3.46, 8.406], [6.7, 6.374, 9.361], [10.225, 0.379, 4.543], [3.632, 7.419, 10.161], [2.159, 1.922, 4.834], [0.826, 9.412, 10.629], [3.728, 8.181, 2.13], [5.983, 0.351, 9.808], [9.252, 6.581, 5.235], [1.366, 6.461, 1.513], [4.166, 0.019, 1.502], [0.886, 8.917, 5.949], [3.683, 4.398, 5.421]], "B": [[10.714, 8.006, 3.532], [9.896, 7.757, 0.307], [0.843, 2.765, 7.326], [4.935, 4.871, 7.283], [0.377, 6.681, 7.061], [7.05, 4.448, 8.233], [3.118, 10.334, 9.695], [10.18, 10.314, 7.474], [4.66, 10.511, 7.583], [8.539, 1.64, 10.488], [8.49, 10.317, 6.731], [5.86, 8.584, 0.095], [6.844, 4.342, 3.092], [6.137, 6.362, 5.79], [1.459, 1.592, 9.609]], "N": [[3.402, 10.392, 8.227], [8.849, 10.032, 8.099], [7.535, 6.117, 5.625], [2.27, 5.407, 4.826], [1.466, 1.751, 8.181], [5.467, 7.369, 10.321], [1.141, 5.623, 7.329], [5.605, 9.539, 4.02], [7.399, 3.655, 4.273], [0.312, 9.408, 4.111], [9.423, 7.383, 3.551], [5.205, 9.156, 1.375], [9.701, 8.951, 10.326], [5.83, 5.155, 8.339], [1.209, 7.343, 3.126], [9.71, 0.216, 6.261], [3.583, 4.479, 7.27], [7.62, 3.634, 7.182], [5.464, 4.929, 5.843], [10.43, 7.563, 6.348], [0.797, 9.831, 7.566], [7.118, 1.333, 10.716], [1.311, 3.079, 5.954]], "O": [[3.058, 6.817, 8.684], [1.004, 4.816, 1.216], [7.883, 7.51, 8.828], [8.977, 6.917, 0.907], [7.639, 10.141, 2.153], [1.764, 0.248, 10.009], [5.786, 0.277, 8.109], [6.97, 7.639, 2.538], [4.376, 1.486, 2.307], [2.77, 9.034, 10.31], [7.474, 9.779, 6.006], [10.582, 3.529, 7.782], [9.145, 2.09, 9.41], [3.046, 6.957, 1.074], [7.633, 5.268, 2.466], [4.247, 0.256, 10.466], [0.633, 10.072, 1.499], [7.958, 4.759, 9.279], [2.936, 9.833, 2.548], [1.133, 0.984, 3.646], [6.825, 9.448, 10.183], [3.885, 7.383, 3.69], [6.49, 1.258, 5.101], [2.435, 4.595, 9.756], [2.407, 0.544, 5.872], [3.266, 3.63, 1.425], [0.536, 7.535, 0.406], [8.984, 1.353, 3.945], [4.797, 10.094, 6.227], [3.521, 3.004, 4.164], [1.364, 2.461, 10.645], [5.372, 7.429, 6.013], [5.523, 4.068, 2.687], [9.212, 1.342, 0.971], [10.204, 5.09, 5.19], [6.962, 1.838, 2.564], [2.518, 8.225, 5.465]], "Si": [[1.318, 10.215, 2.898], [7.732, 0.902, 1.514], [4.237, 3.056, 2.588], [7.53, 2.001, 4.069], [2.02, 0.273, 7.434], [8.327, 6.757, 2.402], [8.363, 8.955, 9.309], [6.183, 10.434, 5.313], [0.925, 4.731, 5.717], [2.002, 3.87, 0.396], [2.566, 5.34, 8.309], [7.188, 4.418, 5.756], [2.372, 6.972, 4.302], [6.447, 9.145, 2.627]]}}, "notes_on_the_results": {"known_limit": "Over the 6 cells of amorphous B₃₅Si₃₃Al₃₂ oxynitride with 38% N, 7 of the 90 B atoms have only two neighbours. The learned potential's fast quench often leaves such atoms, so boron's coordination here, and the properties that depend on it, needn't be a real glass's."}, "run_times": ["melt and quench on the learned potential PET-MAD-S 1.6 (with VASP's single points, to correct its pressure), 6 runs (101 to 103 atoms): 6,675 to 7,029 s each on 4 vCPUs (AMD EPYC).", "r²SCAN+rVV10 relaxation in VASP, 6 runs (101 to 103 atoms): 167 to 376 s each on 16 vCPUs (AMD EPYC, Intel Xeon).", "r²SCAN response to a field in VASP, 4 runs (101 to 103 atoms): 424 to 945 s each on 16 vCPUs (AMD EPYC, Intel Xeon).", "r²SCAN+rVV10 force constants in VASP, 4 runs (101 to 103 atoms): 546 to 2,680 s each on 16 vCPUs (AMD EPYC).", "r²SCAN+rVV10 elastic constants in VASP, 6 runs (101 to 103 atoms): 547 to 802 s each on 16 vCPUs (AMD EPYC, Intel Xeon).", "HSE06 levels in VASP, 4 runs (101 to 103 atoms): 81 to 125 s each on 16 vCPUs (AMD EPYC).", "r²SCAN optical spectrum in VASP, 4 runs (101 to 103 atoms): 301 to 633 s each on 16 vCPUs (AMD EPYC, Intel Xeon)."]}